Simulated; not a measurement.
{"formula": "Sc2I3Cl", "space_group": "C2/m", "property": "altermagnetism and spin splitting", "method": {"name": "r²SCAN+rVV10", "program": "dft", "known_error": "Its classing of a given order agreed with a second analysis for all 137 antiferromagnets in our tests, so it is as sure as the calculated order and structure."}, "notes": ["The values leave out spin–orbit coupling.", "The remaining notes are on the crystal's structure and ground state.", "Without a U, the gap in r²SCAN+rVV10 of a compound with moments on an open d shell can be several times too narrow.", "r²SCAN+rVV10 can choose the wrong magnetic order, or give one to a crystal that really has none."], "caution": "The crystal's structure or ground state is in some doubt; see the notes after the results.", "values": {"is_altermagnet": false, "largest_spin_moment_within_a_sphere_μB": 0.57}, "structure": {"cell": {"a": 27.915, "b": 4.019, "c": 6.721, "beta": 94.08}, "sites": [["Sc", "4i", 0.1152, 0, 0.3531], ["Sc", "4i", 0.3802, 0, 0.0494], ["I", "4i", 0.0571, 0, 0.7296], ["I", "4i", 0.1915, 0, 0.081], ["I", "4i", 0.3239, 0, 0.4217], ["Cl", "4i", 0.4378, 0, 0.7686]], "relaxed_in": "r²SCAN+rVV10", "starting_structure": "a calculated one from the Alexandria database"}, "ground_state": {"method": "r²SCAN+rVV10", "program": "dft", "energy_above_hull_meV_per_atom": 26, "magnetic_order": "antiferromagnetic"}, "notes_on_the_results": {"notes": ["In the calculated order, spins are parallel out to 4.02 Å, and opposed in all of the Sc1–Sc2 pairs at 4.48 Å. An element's sites are numbered as they come in the structure. The real crystal's pattern can be another.", "It isn't an altermagnet, since a translation takes one spin's atoms to the other's, which makes the two spins' bands the same at every k-point. None of the orders that were searched is one.", "The remaining notes are on the crystal's structure and ground state.", "The ground state's band edges weren't searched for again with spin–orbit coupling, so its gap with that may be too wide."]}}